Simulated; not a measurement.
{"formula": "Rb4Ag3F10", "space_group": "I4/mmm", "property": "plasma frequency and Fermi velocity", "method": {"name": "r²SCAN", "program": "The DFT code and BoltzTraP2 26.3.1", "known_error": "In our tests on 28 metals, its plasma frequencies missed the measured ones by 13% in the median and were mostly too high, most of all in the magnets Fe and FeSn, at 1.7 and 2.6 times the measured."}, "notes": ["BoltzTraP2 interpolated the bands from 198 irreducible k-points. The sums over the Fermi surface are at 300 K, without spin–orbit coupling. The plasma frequency is Drude's, unscreened. All electrons are taken to have one mean free path λ, which isn't calculated. Correlations that make electrons heavier are left out.", "These are the figures of the magnetic order that is given, and can change much with that order.", "The remaining notes are on the crystal's structure and ground state.", "Without a U, r²SCAN can turn an insulating oxide or halide with moments into a metal.", "r²SCAN can give a metal moments that are too large, or that the real one lacks, and can choose the wrong order."], "caution": "Some of these results are doubtful; see the notes after them.", "structure": {"cell": {"a": 4.366, "c": 31.028}, "sites": [["Rb", "4e", 0, 0, 0.2983], ["Rb", "4e", 0, 0, 0.4313], ["Ag", "2a", 0, 0, 0], ["Ag", "4e", 0, 0, 0.1395], ["F", "4c", 0, 0.5, 0], ["F", "4e", 0, 0, 0.0698], ["F", "4e", 0, 0, 0.2099], ["F", "8g", 0, 0.5, 0.138]], "relaxed_in": "r²SCAN", "starting_structure": "a calculated one from the Alexandria database"}, "values": {"plasma_frequency_eV": 2.38, "rms_fermi_velocity_1e5_m_per_s": 3.99, "resistivity_times_mean_free_path_1e-16_ohm_m2": 35.6, "lowest_plasma_frequency_eV": 0.05, "highest_plasma_frequency_eV": 2.92, "resistivity_times_mean_free_path_along_best_axis_1e-16_ohm_m2": 23.7, "resistivity_times_mean_free_path_along_worst_axis_1e-16_ohm_m2": null, "spin_polarisation_of_current_percent": -16}, "ground_state": {"method": "r²SCAN", "program": "dft", "energy_above_hull_meV_per_atom": 2, "magnetic_order": "ferrimagnetic", "kind_of_order_is_decided_in_this_method": false}, "notes_on_the_results": {"notes": ["The plasma frequency is 2.92 eV in the ab plane and 0.05 along c, with a root mean square of 2.38.", "The resistivity times λ is 23.7 × 10⁻¹⁶ Ω m² in the ab plane and 74000 along c, with a harmonic mean of 35.6. A product of over 999 isn't given as a value, since it is only rough, and the k-mesh's noise can make it far too low.", "The mean plasma frequency is 1.54 eV for the majority spin and 1.82 eV for the minority spin, which add in squares. In these sums the two spins have 0.10 and 0.13 states per eV and atom, with root-mean-square velocities of 3.93 and 4.04 × 10⁵ m/s. With one relaxation time, the current's spin polarisation is 16%, in favour of the minority spin.", "A plasma frequency under 0.2 eV may be mostly the k-mesh's noise.", "The remaining notes are on the crystal's structure and ground state.", "The magnetic order is undecided, since the lowest states are too close to rank with confidence."]}, "run_times": {"this_property": ["r²SCAN single point with band energies, 5 runs (17 atoms, 392 k-points, spin-polarised): from 15 s (bands at 35 k-points) to 2.2 min (bands at 320 k-points) on 16 vCPUs, summing to 4.6 min.", "BoltzTraP2, band interpolation and Boltzmann transport, 3 runs (17 atoms, 10 bands): from 3 s (35 irreducible k-points) to 3 s (198 irreducible k-points) on 4 vCPUs (Intel Xeon), summing to 9 s.", "Together these used 75 vCPU-minutes."]}}